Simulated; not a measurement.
{"formula": "Ga3AlO6", "space_group": "R-3", "property": "point defect", "of": {"defect": "Ga vacancy", "site": ["Ga", "6c", 0, 0, 0.3213]}, "method": {"name": "HSE06 supercell at one k-point, with the atoms relaxed from where r²SCAN left them after a search in PBEsol, and corrected for its size, with r²SCAN's changes of energy in a larger supercell of 220 atoms", "program": "VASP 6.6.1, with our DFT code for the band gap and the permittivities, and pydefect 0.10.1 for the correction", "known_error": "This sort of defect wasn't checked systematically, but donors' levels deeper than 0.1 eV were 0.3 eV from measured ones on average, and anion vacancies' 0.5 eV; it binds localised holes less deeply than our study in r²SCAN, by up to 2 eV in the widest gaps; those tests had no larger supercell and no relaxation in the hybrid."}, "notes": ["At a charge of −1 or above, the vacancy's holes can bond the anions around it in many ways. So further starting structures brought those anions together, or moved one towards the empty site. The most promising new structures, if any, were also relaxed in r²SCAN, and count where it finds them clearly lower. A still lower one isn't ruled out.", "Only the nearest neighbours are listed, so longer bonds may be left out. An element's sites are numbered in the order in which the structure lists them.", "The remaining notes are on the crystal's structure and ground state.", "The gap in r²SCAN is typically 20 to 30% too narrow, by our tests."], "caution": "Some of these results are doubtful; see the notes after them.", "values": {"host_band_gap_eV": 5.29, "stable_charges": null, "transition_levels": [{"charges": "+3/+2", "above_valence_band_eV": null, "below_conduction_band_eV": null}, {"charges": "+2/+1", "above_valence_band_eV": null, "below_conduction_band_eV": null}, {"charges": "+1/-2", "above_valence_band_eV": null, "below_conduction_band_eV": null}, {"charges": "-2/-3", "above_valence_band_eV": 1.93, "below_conduction_band_eV": 3.36}], "capture_of_a_carrier": {"charge_before": -2, "captures": "electron", "zero_phonon_line_eV": 3.36, "relaxation_energy_eV": 1.42, "mean_phonon_energy_meV": 65, "huang_rhys_factor": 21.9, "classical_barrier_to_nonradiative_capture_eV": 0.66, "emission_peak_if_radiative_eV": 1.94, "emission_width_at_300_K_eV": 0.78}}, "structure": {"cell": {"a": 4.929, "c": 26.675}, "sites": [["Ga", "6c", 0, 0, 0.0737], ["Ga", "6c", 0, 0, 0.1784], ["Ga", "6c", 0, 0, 0.3213], ["Al", "6c", 0, 0, 0.4258], ["O", "18f", 0.001, 0.2994, 0.3759], ["O", "18f", 0.0109, 0.6955, 0.1246]], "relaxed_in": "r²SCAN", "starting_structure": "an ordered model of a disordered alloy, made by putting other elements into a structure from the Materials Project or the Crystallography Open Database and relaxing it with the learned potential PET-OMat"}, "ground_state": {"method": "r²SCAN", "program": "our DFT code", "energy_above_hull_meV_per_atom": 21, "magnetic_order": "none"}, "notes_on_the_results": {"notes": ["Charges from +3 to −3 were calculated, in a supercell of 80 atoms whose images lie 9.9 Å apart. There, at one mean-value k-point, away from Γ, VASP relaxed 158 defect structures with PBEsol, and then, with r²SCAN, the best at each charge that the defect held. A relaxation stops, often at its first step in the second functional, once it is predicted to gain under 4 meV more in the first or 8 meV in the second, and that gain is counted. One that runs out of steps may have up to 50 meV left. The size correction (after Kumagai and Oba) uses a static permittivity of 11.5 to 16.3 by axis. Each of three sites of Ga had its own search through the charges. The numbers here are for the site Ga3, on which the defect costs least in r²SCAN, to within 0.1 eV, in mid-gap.", "VASP then relaxed the perfect cell and eight of the defect's structures in HSE06, on the same lattice. The perfect cell's atoms hardly moved. The valence-band top is the perfect cell's highest level, moved by r²SCAN's step from its k-point to the true top. The gap of 5.29 eV is HSE06's by our DFT code on r²SCAN's structure, plus the 0.01 eV by which relaxing widened it at the cell's k-point.", "With r²SCAN, VASP also relaxed the states that are stable or nearly so in a larger supercell, of 220 atoms whose images lie 13.0 Å apart, and corrected them likewise. That changed their energies by +0.14 eV at +2, +0.09 eV at +1, −0.02 eV at −2 and −0.15 eV at −3. HSE06 wasn't run in that cell, and its energies at those charges are given the same changes. A still larger cell might move a level by up to as much again, either way.", "As the Fermi level rises through the gap, the defect's charge seems to go from +3 to +2, then +1, then −2, then −3. (+3/+2) isn't settled, and came out 0.68 eV above the valence-band top and 4.60 eV below the conduction-band bottom. (+2/+1) isn't settled, and came out 1.05 eV above the valence-band top and 4.23 eV below the conduction-band bottom. (+1/−2) isn't settled: at a charge of 0, a further hole may well be held like the one before it, but this method can't show by how much. The charge of +1 may not be stable at all, since the state at a charge of −1 may lie lower. (−2/−3) lies 1.93 eV above the valence-band top and 3.36 eV below the conduction-band bottom.", "Counting from the valence-band top, the study from r²SCAN's energies, in HSE06's gap of 5.28 eV on r²SCAN's structure, has (+2/+1) at 1.11 eV; (+1/−2) unsettled at 1.52 eV; (−2/−3) at 2.56 eV. That study's energy at a charge of −2 isn't plain r²SCAN's, whose self-interaction tends to spread a carrier. The trapped hole's energy is taken from its orbital, as calculated in the same structure without that carrier. Not all of that study's levels are settled.", "At a charge of −3, its 6 nearest O (at first 1.91 to 2.07 Å away) move about 0.15 Å outwards. At a charge of −2, with one unpaired electron and 73% of the atoms' spin on one O, its 6 nearest O (at first 1.91 to 2.07 Å away) move about 0.15 Å outwards. At a charge of +1, one O atom nearby moves 1.9 Å, into the empty site, and then has 2 O at 1.44 Å. At a charge of +2, with one unpaired electron and 82% of the atoms' spin on two O, one O atom nearby moves 1.9 Å, into the empty site, and then has 2 O at 1.29 to 1.39 Å. At a charge of +3, one O atom nearby moves 2.0 Å, into the empty site, and then has 2 O at 1.36 to 1.43 Å, while one other O atom moves 1.3 Å, and 4 atoms have between them formed 3 O–O bonds of 1.36 to 1.45 Å.", "The defect's own relaxation in HSE06 gained 0.97 eV at +3, 0.19 eV at +2, 0.06 eV at +1, 0.28 eV at −2 and 0.02 eV at −3. With self-interaction taken out, the study in r²SCAN traps a hole 2.56 eV from the valence-band top, at a charge of −2. Methods can differ by half an eV or more on such a carrier, even on one structure.", "At a charge of −2 the defect can capture an electron from the conduction-band bottom, which frees 3.36 eV. The atoms then move, by 2.2 amu^½ Å in mass-weighted distance, and give 1.42 eV to phonons, so the emission peaks at 1.94 eV. Of that relaxation, 0.41 eV is the correction for the cell's size, mostly for the ions' polarisation beyond it. The motion and its forces are only those within the cell. By the forces that set off that motion, the phonons' mean energy is 65 meV, and so the Huang–Rhys factor is 22. That makes the band 0.72 eV wide at half its height in the cold, and 0.78 eV at 300 K. The two states' parabolas cross 0.66 eV up, which is the classical barrier to capture without light. Any error in HSE06's gap passes into these energies. Stiff modes rule the phonons' mean energy, so the Huang–Rhys factor is a lower bound. In our one test, HSE06 put the emission of C in GaN 0.6 eV too low.", "The levels on the other sites are only for information, and are from r²SCAN's energies in the first supercell, counted from HSE06's valence-band top. On Ga2 it costs 0.01 eV less in mid-gap, and has (+3/+2) at 0.38 eV; (+2/+1) at 1.28 eV; (+1/−2) unsettled at 1.60 eV; (−2/−3) at 2.74 eV. On Ga1 it costs 0.28 eV more in mid-gap, and has (+2/+1) at 1.23 eV; (+1/−2) unsettled at 1.52 eV; (−2/−3) at 2.64 eV. So a lower state on another site may have been missed.", "These further numbers aren't settled. States at a charge of 0 and −1 aren't counted, since a carrier is held only weakly or loosely, and a distortion that wasn't calculated might trap it. If they are counted, then by HSE06's own states, at +3, +2, +1, 0, −1, −2 and −3, the metastable (0/−1) lies 1.32 eV above the valence-band top, the metastable (−1/−2) lies 1.65 eV above the valence-band top, (+1/−2) lies 1.77 eV above the valence-band top, the uncounted state at a charge of −1 misses being stable by 0.12 eV and the uncounted state at a charge of 0 misses being stable by 0.58 eV.", "The study in r²SCAN has these doubts, which the hybrid hasn't tested. With the Fermi level at the valence-band top, Al on Ga's site and a distant vacancy of Al together cost 1.4 eV less, so there this vacancy may turn into such a pair.", "HSE06 often makes so wide a gap too narrow, by a few tenths of an eV or, in the widest, by over 2 eV, so levels may lie further from one edge or both than is given, and one just inside the true gap may be missed."]}, "run_times": {"this_property": ["Our DFT code, r²SCAN single point (20 atoms, 50 k-points): 4 s on 4 vCPUs (AMD EPYC).", "Our DFT code, HSE06 single point with band energies (20 atoms, 32 k-points, bands at 2 k-points): 32 s on 16 vCPUs (AMD EPYC).", "Our DFT code, r²SCAN single point with band energies (20 atoms, 108 k-points, bands at 4 k-points): 10 s on 4 vCPUs (AMD EPYC).", "Our DFT code, r²SCAN DFPT Γ-point phonons, permittivity and Born charges with their ground state (20 atoms, 50 k-points, further k-points of its own for the field's response): 22 s on 16 vCPUs (AMD EPYC).", "pydefect, finite-size charge corrections, 211 runs: 2 to 6 s each on 4 vCPUs, summing to 9.5 min.", "Its runs, timed or not, include those on the perfect crystal, and the semilocal search for the defect's structures."]}}